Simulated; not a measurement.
{"formula": "LiLa2Rh4As3", "space_group": "P-4m2", "property": "Bader charges", "method": {"name": "r²SCAN, with Bader's analysis of the density", "program": "our DFT code", "known_error": "In our tests on over 100 crystals, our DFT code's and VASP's mean charges of an element differed by 0.01 e in the median, and by about 0.3 e at most, in perchlorates, where our DFT code's match a calculation with all the electrons."}, "notes": ["Sites are numbered by element in the order of the structure's list, and are given only where an element's atoms differ by 0.05 e or more.", "A Bader charge is not an oxidation state: in a salt it's usually smaller, and in an alloy it also counts how the atoms share the space.", "Our own script averages the atoms' charges, and gives any maximum of the density on a bond between two like atoms of a non-metal or metalloid to those atoms.", "Electrons between the atoms, as in an electride, count as an atom's unless the density has a maximum there."], "structure": {"cell": {"a": 4.162, "c": 10.434}, "sites": [["Li", "1a", 0, 0, 0], ["La", "2g", 0, 0.5, 0.2426], ["Rh", "1c", 0.5, 0.5, 0.5], ["Rh", "1d", 0, 0, 0.5], ["Rh", "2g", 0, 0.5, 0.866], ["As", "1b", 0.5, 0.5, 0], ["As", "2g", 0, 0.5, 0.6342]], "relaxed_in": "r²SCAN", "starting_structure": "a calculated one from the Alexandria database"}, "values": {"mean_charges_e": {"Li": 0.84, "La": 1.57, "Rh": -0.65, "As": -0.46}, "charges_of_unlike_sites_e": {"Rh1": -0.35, "Rh2": -0.37, "Rh3": -0.94, "As1": -0.71, "As2": -0.34}, "mean_basin_volumes_Å3": {"Li": 3.2, "La": 20.7, "Rh": 20.1, "As": 18.6}}, "ground_state": {"method": "r²SCAN", "program": "our DFT code", "energy_above_hull_meV_per_atom": 0, "magnetic_order": "none"}, "run_times": {"this_property": ["Our DFT code, r²SCAN single point with Bader charges (10 atoms, 486 k-points): 55 s on 4 vCPUs (Intel Xeon)."]}}